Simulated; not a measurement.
{"formula": "Bi2ScS4Br", "space_group": "C2/m", "property": "orbital make-up of the electronic states", "method": {"name": "r²SCAN+rVV10, with Löwdin's projections of the states", "program": "our DFT code", "known_error": "In our tests on 61 crystals, our DFT code and VASP agreed within 0.05 eV on a centre and 1 point on a share nine times in ten, but another choice of orbitals often changes a share by 10 to 60% of itself, and typically moves a centre by 0.1 eV, or by 0.3 for an early metal's d and 0.7 for a metal's p."}, "notes": ["Our DFT code projects the states on free atoms' orbitals, made orthogonal by Löwdin's method, and our own script averages over energy, so counts and shares are approximate.", "A shell's centre is the mean energy of the middle 80% of its filled states, over all its element's atoms, and its marks are the means around their 10% and 90% points. Its count includes its share of the bonds, so a formally empty shell has one too.", "Energies are from the valence-band top, and states are counted down to −17 eV. A shell may have gaps between its marks, so its centre is a mean and needn't be a level. Weight in a distant band can pull a mark far out, and the centre too.", "The shares of the highest filled and the lowest empty state are means over any states that are degenerate with them. Those within 0.3 eV can differ, since a flatter band nearby can outweigh that state.", "The rest of the states lies in shells that aren't named, such as most elements' outer s, or in no orbital, as between the atoms. Most metals' empty p shells aren't projected on, so their neighbours' counts and shares take in part of that weight.", "The d shell of Sc is wide enough to take in part of the neighbours' states, so its weight in the filled states can be too high.", "These states are calculated without spin–orbit coupling, which would split Bi 6p and Br 4p.", "The remaining notes are on the crystal's structure and ground state.", "Without spin–orbit coupling, the gap in r²SCAN+rVV10 of a compound of Pb, Bi or Po can be far wider than the real one, as it is in PbTe and Bi₂Te₃.", "With spin–orbit coupling a gap in r²SCAN+rVV10 is usually too narrow, so it needn't be nearer the real one than the gap without."], "structure": {"cell": {"a": 12.499, "b": 3.859, "c": 8.808, "beta": 115.72}, "sites": [["Bi", "4i", 0.2134, 0, 0.7383], ["Sc", "2a", 0, 0, 0], ["S", "4i", 0.1585, 0, 0.3097], ["S", "4i", 0.3819, 0, 0.0575], ["Br", "2d", 0, 0.5, 0.5]], "relaxed_in": "r²SCAN+rVV10", "starting_structure": "a calculated one, made by putting other elements into a structure from the Materials Project or the Crystallography Open Database and relaxing it with the learned potential PET-OMat"}, "values": {"filled_shells": {"Bi 6s": {"electrons_per_atom": 1.9, "centre_eV": -9.87, "lower_mark_eV": -13.5, "upper_mark_eV": -3.5}, "Bi 6p": {"electrons_per_atom": 2.1, "centre_eV": null, "lower_mark_eV": null, "upper_mark_eV": -1.6}, "Sc 3d": {"electrons_per_atom": 1.6, "centre_eV": null, "lower_mark_eV": null, "upper_mark_eV": -1.0}, "S 3p": {"electrons_per_atom": 4.7, "centre_eV": -2.18, "lower_mark_eV": -4.3, "upper_mark_eV": -0.7}, "Br 4p": {"electrons_per_atom": 5.5, "centre_eV": -1.62, "lower_mark_eV": -3.8, "upper_mark_eV": -0.5}}, "shares_within_0.3_eV_of_the_valence_band_top_percent": {"S 3p": 62, "Br 4p": 26, "Bi 6s": 6, "Bi 6p": 3, "Sc 3d": 1, "the rest": 2}, "shares_within_0.3_eV_of_the_conduction_band_bottom_percent": {"Sc 3d": 62, "Bi 6p": 22, "S 3p": 6, "the rest": 10}, "shares_of_the_highest_filled_state_percent": {"S 3p": 80, "Bi 6s": 8, "Br 4p": 7, "Bi 6p": 4, "the rest": 1}, "shares_of_the_lowest_empty_state_percent": {"Bi 6p": 68, "Sc 3d": 8, "S 3p": 6, "Bi 6s": 2, "the rest": 16}}, "ground_state": {"method": "r²SCAN+rVV10", "program": "our DFT code", "energy_above_hull_meV_per_atom": 1, "magnetic_order": "none"}, "notes_on_the_results": {"notes": ["Part of Bi 6p lies far down, among the s bands, which pull its lower mark down to −12.2 eV, and can pull its centre too, which comes out at −4.14 eV, so neither is given as a value.", "Part of Sc 3d lies far down, among the s bands, which pull its lower mark down to −9.6 eV, and can pull its centre too, which comes out at −2.71 eV, so neither is given as a value."]}, "run_times": {"this_property": ["Our DFT code, r²SCAN+rVV10 single point with density of states (8 atoms, 7×7×7 k-mesh, 16×16×16 k-mesh for the density of states): 32 s on 16 vCPUs (AMD EPYC)."]}}